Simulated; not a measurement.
{"formula": "La3CuSnSe7", "space_group": "P6_3", "property": "point defect", "of": {"defect": "Se vacancy", "site": ["Se", "6c", 0.0858, 0.5702, 0.7452]}, "method": {"name": "DD-RSH-CAM supercell at one k-point, with the atoms held where r²SCAN+rVV10 left them after a search in PBEsol, and corrected for its size", "program": "VASP 6.6.1, with our DFT code for the band gap and the permittivities, and pydefect 0.10.1 for the correction", "known_error": "Seven anion vacancies' levels were 0.2 eV from measured ones on average."}, "notes": ["Only the nearest neighbours are listed, so longer bonds may be left out.", "The remaining notes are on the crystal's structure and ground state.", "r²SCAN+rVV10 puts Cu's and Ag's filled d levels too high, so such a compound's gap is typically 0.6 to 1.1 eV too narrow, and can close."], "caution": "Some of these results are doubtful; see the notes after them.", "values": {"host_band_gap_eV": 2.43, "stable_charges": null, "transition_levels": [{"charges": "+2/0", "above_valence_band_eV": null, "below_conduction_band_eV": null}]}, "structure": {"cell": {"a": 10.719, "c": 6.313}, "sites": [["La", "6c", 0.1372, 0.3561, 0], ["Cu", "2a", 0, 0, 0.4624], ["Sn", "2b", "1/3", "2/3", 0.5805], ["Se", "2b", "1/3", "2/3", 0.1865], ["Se", "6c", 0.0858, 0.5702, 0.7452], ["Se", "6c", 0.099, 0.2532, 0.475]], "relaxed_in": "r²SCAN+rVV10", "starting_structure": "a calculated one from the Materials Project"}, "ground_state": {"method": "r²SCAN+rVV10", "program": "our DFT code", "energy_above_hull_meV_per_atom": 0, "magnetic_order": "none"}, "notes_on_the_results": {"notes": ["Charges from +2 to 0 were calculated, in a supercell of 48 atoms whose images lie 10.7 Å apart. There, at one mean-value k-point, away from Γ, VASP relaxed ten defect structures with PBEsol, and then, with r²SCAN+rVV10, the best at each charge that the defect held. A relaxation stops, often at its first step in the second functional, once it is predicted to gain under 4 meV more in the first or 8 meV in the second, and that gain is counted. One that runs out of steps may have up to 50 meV left. The size correction (after Kumagai and Oba) uses a static permittivity of 15.6 to 19.4 by axis. Of three sites it is on the one that is lowest at a charge of +2, by 0.47 and 0.48 eV in PBEsol. Its other charges were started only there, and on another site its levels may differ.", "VASP then ran DD-RSH-CAM on two of the defect's structures and on the perfect cell, with the atoms held. Those are the states that were stable in r²SCAN or might become so, and the hybrid hasn't tested any other charge. The valence-band top is the perfect cell's highest level, moved by r²SCAN's step from its k-point to the true top, and the gap of 2.4 eV is DD-RSH-CAM's by our DFT code. These values leave out spin–orbit coupling, which narrows the ground state's gap by 0.08 eV. DD-RSH-CAM's share of exact exchange falls from 100% at short range to 12% at long range, which is the inverse of the crystal's electronic permittivity, and is half way between at 0.4 Å. In our tests DD-RSH-CAM gives Cu₂O its measured gap, but makes those of CuCl, CuBr and CuI 0.5 to 0.8 eV too wide.", "As the Fermi level rises through the gap, the defect's charge seems to go from +2 to 0. (+2/0) isn't settled: at a charge of +1, the search for a trapped electron found only one that has at most a quarter of its orbital on any one atom, and whose depth this method can't give. Such a carrier can still be a small polaron that one atom shares with its neighbours. By r²SCAN or r²SCAN+rVV10, with the self-interaction taken out, most that we examined had over two thirds of their orbital on seven atoms. Whatever that state's energy, the charges +2 and 0 cross 0.67 eV above the valence-band top and 1.76 eV below the conduction-band bottom. The charge of 0 may not be stable at all, since the state at a charge of +1 may lie lower. No negative state was found to be stable in the gap.", "Counting from the valence-band top, the study from r²SCAN+rVV10's energies, in HSE06's gap of 2.2 eV, has (+2/0) unsettled at 0.34 eV. Not all of that study's levels are settled.", "At a charge of +2, one Sn atom nearby moves 1.1 Å away from the site, and then has 4 Se at 2.47 to 2.74 Å. At a charge of 0, its nearest Sn (at first 2.54 Å away) moves about 0.55 Å inwards, and its nearest La (at first 3.07 Å away) moves about 0.05 Å outwards.", "No run was made at a negative charge, since the search stops where PBEsol shows no level of the defect's own for more electrons, so such a state isn't ruled out.", "The study in r²SCAN has these doubts, which the hybrid hasn't tested. A separate search, for the crystal's doping limits, found this defect lower, with a formation energy at the valence-band top of 4.30 eV at a charge of −2, though perhaps on another site. So a stable charge or a level may be missing or wrong here."]}, "run_times": {"this_property": ["Our DFT code, r²SCAN DFPT permittivity and Born charges with their ground state (24 atoms, 45 k-points, further k-points of its own for the field's response): 12 min on 4 vCPUs (Intel Xeon Platinum 8259CL).", "Our DFT code, RPA@r²SCAN dielectric matrix at one q-point with its ground state (24 atoms, 2 k-points, 2,621 empty bands, 100 eV screening cutoff): 3.3 min on 16 vCPUs (AMD EPYC).", "Our DFT code, DD-RSH-CAM single point (24 atoms, 36 k-points): 6.0 min on 32 vCPUs (AMD EPYC).", "Our DFT code, DD-RSH-CAM's screened stand-in single point with band energies (24 atoms, 36 k-points, bands at 3 k-points): 8.0 min on 32 vCPUs (AMD EPYC).", "Our DFT code, r²SCAN single point, 2 runs (24 atoms): 25 s (36 k-points) and 38 s (96 k-points) on 4 vCPUs (Intel Xeon 6975P-C).", "Our DFT code, r²SCAN single point with band energies, 3 runs (24 atoms): from 46 s (45 k-points, bands at 4 k-points) to 82 s (36 k-points, bands at 38 k-points) on 4 vCPUs (AMD EPYC), summing to 3.1 min.", "Our DFT code, HSE06 single point with band energies (24 atoms, 36 k-points, bands at 3 k-points): 8.8 min on 32 vCPUs (AMD EPYC).", "Our DFT code, r²SCAN DFPT Γ-point phonons, permittivity and Born charges with their ground state (24 atoms, 45 k-points, further k-points of its own for the field's response): 54 min on 4 vCPUs (AMD EPYC 7R43).", "pydefect, finite-size charge corrections, 14 runs: 2 to 3 s each on 4 vCPUs, summing to 33 s.", "Its runs, timed or not, include those on the perfect crystal, and the semilocal search for the defect's structures."]}}